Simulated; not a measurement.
{"title": "Selective deposition: a molecule's loss from a full layer of EtSH [ethanethiol] on bare Ru(0001), by H₂O [water]", "notation": "A star marks what is bound to the surface. Where an atom or a bond is called the face's, it may be the layer's.", "scope": "Only a few sorts of loss were searched, and “the by-product” is whatever leaves the layer. The co-reactant has to react within the layer. Any that splits elsewhere on the metal and diffuses in is left out. No other isomer of what leaves was searched.", "series": [{"series": "Selective deposition: a molecule's loss from a layer of EtSH [ethanethiol] on each surface, by H₂O [water]", "what_changes": "the surface"}, {"series": "Selective deposition: a molecule's loss from a layer of each inhibitor on bare Ru(0001), by H₂O [water]", "what_changes": "the inhibitor"}, {"series": "Selective deposition: a molecule's loss from a layer of EtSH [ethanethiol] on bare Ru(0001), by each co-reactant", "what_changes": "the co-reactant"}], "method": {"slab": "The slab was cut from the bulk crystal, with 4 atomic layers. The lowest 2 are held at the bulk's places. Its pattern was then repeated in a wider cell. It carries a layer of C₂H₅S from EtSH, held by S–Ru bonds (EtSH → C₂H₅S* + ½ H₂), with 10 in the cell, or 6.3 per nm². Learned potentials proposed that packing, and it's full by our own criterion. For each sort of loss up to three molecules were tried, from the half that the potential finds better held (or the nearest pairs, for a disulfide), and the easiest is given. A weaker one may go sooner, and the last ones later. For this record DFT relaxed all but the 50 held atoms of the slab's 180 (Ru₁₀₀C₂₀H₅₀S₁₀), in a periodic cell of 13.49 by 13.49 Å at 120° (1.57 nm²) that is 27.5 Å high.", "dft": "Plane-wave PAW DFT, with a cutoff of 540 eV (around which the plane waves fade out), a 2×2 mesh of k-points shifted from Γ by 0.5 and 0.5 of a step, Gaussian smearing of 0.2 eV and a dipole correction. Each gas is one molecule in a box, at the same cutoff. Structures were converged on r²SCAN+rVV10's own forces, to 0.03 eV/Å unless a doubt says otherwise, by our optimiser, in which a learned potential only chooses the next point. Each energy is then a single point with a search for lower electronic states, magnetic ones included. The values in optB88-vdW, rev-vdW-DF2 and RPBE are such single points on r²SCAN+rVV10's structures, and not those methods' own minima or saddles. RPBE has no dispersion term, so can put a state that dispersion binds, as it does a large adsorbed molecule, far too high.", "search_for_poses": "The bound state is the lowest unreacted one that the searches for reactions met, so only places near the reacting sites were tried.", "search_for_reactions": "The sorts of reaction were chosen by rule, from the molecule's groups and the face's sites. Each was searched with the potential PET-MAD (PET-MAD-S 1.6, learned from r²SCAN without spin), with D3(BJ) added, from many docked starts at a few sites of each kind, by climbing from half-made bonds and by driving them. DFT followed the likeliest paths of the likeliest sorts, going by their tops and by how firmly their products are held. A product is its own path's, and a lower one may lie at another site. No barrier was searched for between the gas, the bound state and a path's own start. A lower path, or another reaction altogether, may exist.", "warnings": "The optimiser's points go through the program's interface for dynamics, which can warn of a trajectory's energy whenever the search jumps to an unrelated structure. A real change of electronic state at a given structure shows against its single point, and is then listed as a doubt.", "states": "All of these are r²SCAN+rVV10's, unless a key names another method. An atom's number is its place in the cell, and a bonded neighbour is any atom within about 1.3 times the sum of the covalent radii, which at a saddle can be a mere contact. Energies count from the surface before the step, with any arriving gas far away. An imaginary wavenumber is from DFT's curvature along a direction that the optimiser's model gave, so its size is a lower limit. Where a molecule has no bound empty level, its LUMO is a state of its box. The dipole is the whole cell's, and is positive where its positive end is on top. Positions are those of the molecule and the atoms that hold it, with the vacuum along +z."}, "known_errors": ["This method's transition states missed our check against measurements: r²SCAN+rVV10 put 18 of 19, mostly of small molecules on silicon and metals, lower against the gas than experiments do, and was off by 0.38 eV on average (76% of their mean size, or 3.7 decades in a rate at 250 °C), and rev-vdW-DF2 by 0.30 eV (59%). A second check judged r²SCAN+rVV10's mean errors by pass marks that we fixed beforehand. Its measurements are mostly of small molecules, and its desorptions mostly of weakly bound ones, near 200 K. The 55 free-energy barriers to desorption from metals were 22% off, mostly too high, which passes, but is no better than guessing one value for all (rev-vdW-DF2 was 30% off, mostly too low, and misses). Without Au and Ag r²SCAN+rVV10's error is 32%, which would miss. The 31 on bare oxides and graphite were 18% off, which passes (rev-vdW-DF2 was 29% off, and misses). The 20 prefactors of desorption were 1.5 decades off, mostly too high, which only just passes, but is no better than guessing one value for all. The 16 free-energy barriers to a first reaction on metals were 26% off, mostly too low, which misses (rev-vdW-DF2 was 26% off, mostly too low, and misses). The 14 free-energy barriers to a layer's decomposition on metals were 51% off, mostly too high, which misses, and is no better than guessing one value for all (rev-vdW-DF2 was 50% off, and misses). The worst was four times too high, in a perfect layer that left its fragments no free site, and 3 more layers gave no value. The 10 chances that a precursor reacts at a collision were 4.2 decades off, too high in 8, which misses, and is no better than guessing one value for all (rev-vdW-DF2 was 4.0 decades off, too high in 8, and misses). About half of those references are our estimates from the dose that saturates a face, whereas the calculation is for its best site. The 12 chances that H₂ or CH₄ reacts at a collision with a metal were 1.6 decades off, too high in 12, which passes (rev-vdW-DF2 was 1.0 decades off, too high in 10, and passes). The 43 full layers' densities were 27% off, which misses. On metals the outcome was right for 42 of 43 molecules that react on heating, and 18 of 27 that leave whole, which misses. Another 5 of its slowest cases hadn't ended. No rate was checked for a precursor of Mo, Ru or Hf, on a native oxide, or for any precursor on a layer.", "Outside the rates, energies are electronic ones, extrapolated to no smearing, with no zero-point, thermal or entropy terms and no spin–orbit coupling. They hold for this slab and coverage, and the slab's size wasn't varied for this case.", "The layer is one small, perfect patch, and its neighbours' rearranging adds noise to every energy. A molecule beside a gap, a step or an earlier loss may go much sooner. One that has made further bonds to the face or to its neighbours, which this layer leaves out, may go much later.", "These are calculated steps on ideal slabs, and no forecast of whether or where a film grows, even where the methods agree. A rule that we built on such steps called 22 of 50 published cases of selective deposition rightly (44%), where always saying “no selectivity” gets 25."], "doubts": ["Some of these results are doubtful; see the notes after them."], "binding": {"value": {"quantity": "adsorption energy, which is negative where it binds. With its sign turned it's the barrier to desorption, if none lies in the way of adsorption", "eV": {"r²SCAN+rVV10": -0.22, "optB88-vdW": -0.06, "rev-vdW-DF2": -0.04, "RPBE": 0.55}, "agreement": "The slab's 3 methods with dispersion agree on the sign, and span 0.18 eV, or 82% of r²SCAN+rVV10's value. RPBE, without dispersion, has the opposite sign to r²SCAN+rVV10."}, "held_by": "2 hydrogen bonds between its H and the face's S", "shortest_distances_Å": {"its H to the face's S": 2.32}, "states": {"the surface alone": {"bonded_neighbours_Å": {"S111": "C110 1.86, Ru85 2.28, Ru76 2.33, Ru80 2.35", "S159": "C158 1.84, Ru93 2.35, Ru97 2.38"}, "bader_charges_e": {"S111": -0.38, "S159": -0.35}, "work_function_eV": 2.91, "dipole_e_Å": 1.94}, "the free molecule": {"bonded_neighbours_Å": {"O181": "H182 0.96, H183 0.96", "H182": "O181 0.96", "H183": "O181 0.96"}, "bader_charges_e": {"O181": -1.13, "H182": 0.57, "H183": 0.57}, "homo_lumo_gap_eV": {"r²SCAN+rVV10": 7.22}}, "the bound molecule": {"bonded_neighbours_Å": {"S111": "C110 1.87, Ru85 2.30, Ru76 2.38, Ru80 2.38", "S159": "C158 1.85, Ru93 2.34, Ru97 2.40", "O181": "H182 0.97, H183 0.97", "H182": "O181 0.97", "H183": "O181 0.97"}, "bader_charges_e": {"S111": -0.43, "S159": -0.36, "O181": -1.2, "H182": 0.56, "H183": 0.56, "sum over the atoms from the gas": -0.07}, "work_function_eV": 2.95, "dipole_e_Å": 1.9}}, "vibrations": {"method": "r²SCAN+rVV10, harmonic, with imaginary wavenumbers written as negative", "moving_atoms": "H3O", "zero_point_energy_less_the_reactants_eV": 0.08, "wavenumbers_per_cm": [3616, 3572, 2963, 1641, 1203, 1105, 529, 382, 269, 200, 168, 152]}, "positions_Å": "Ru76 12.14 0.77 12.31; Ru80 14.83 0.79 12.31; Ru85 13.48 3.10 12.26; Ru93 9.46 -3.87 12.31; Ru97 10.75 -1.57 12.33; C110 13.56 2.65 15.65; S111 13.47 1.67 14.06; C158 9.03 -2.25 15.57; S159 10.21 -2.86 14.29; O181 11.30 -0.18 15.70; H182 11.98 0.35 15.25; H183 10.92 -0.64 14.92"}, "reactions": [{"sort": "the group's replacement by the co-reactant", "equation": "C₂H₅S* + H₂O → EtSH + OH*", "reacting_bonds": {"where_the_path's_search_began": "at a Ru atom bonded to nine Ru and one S, for the third molecule that was tried", "bonds_to_form": ["H182–S135"], "bonds_to_break": ["O181–H182"], "pairs_that_the_search_drew_together": ["O181–Ru88"], "bonds_free_to_break_or_stay": ["S135–Ru84", "S135–Ru88"]}, "outcome": "No saddle was found. The path rose to a shallow minimum 0.42 eV above its start. So as far as it was followed, the step needs only the rise to the products apart. The rest of the way to the gas wasn't calculated.", "values": [{"quantity": "reaction energy with all the products on the surface, from the reactants apart", "eV": {"r²SCAN+rVV10": 0.7, "optB88-vdW": 0.72, "rev-vdW-DF2": 0.81, "RPBE": 1.72}, "agreement": "The slab's 3 methods with dispersion agree on the sign, and span 0.11 eV, or 16% of r²SCAN+rVV10's value. RPBE, without dispersion, has the same sign as r²SCAN+rVV10."}, {"quantity": "reaction energy with the by-product in the gas, from the reactants apart", "eV": {"r²SCAN+rVV10": 1.15, "optB88-vdW": 1.01, "rev-vdW-DF2": 1.06, "RPBE": 0.09}, "agreement": "The slab's 3 methods with dispersion agree on the sign, and span 0.14 eV, or 12% of r²SCAN+rVV10's value. RPBE, without dispersion, has the same sign as r²SCAN+rVV10."}, {"quantity": "desorption energy of the by-product, which includes the surface's relaxation afterwards, with no barrier searched for", "eV": {"r²SCAN+rVV10": 0.45, "optB88-vdW": 0.29, "rev-vdW-DF2": 0.25, "RPBE": -1.64}, "agreement": "The slab's 3 methods with dispersion agree on the sign, and span 0.20 eV, or 44% of r²SCAN+rVV10's value. RPBE, without dispersion, has the opposite sign to r²SCAN+rVV10."}], "states": [{"state": "the path's start", "is": "a minimum", "energy_eV": 0.28, "lengths_Å": {"H182–S135": 1.92, "O181–H182": 1.02, "O181–Ru88": 2.21, "S135–Ru84": 2.38, "S135–Ru88": 3.59}}, {"state": "the path's end", "is": "a minimum", "energy_eV": 0.7, "lengths_Å": {"H182–S135": 1.35, "O181–H182": 1.92, "O181–Ru88": 2.03, "S135–Ru84": 2.38, "S135–Ru88": 3.59}, "bonded_neighbours_Å": {"Ru84": "S135 2.38, 9 Ru at 2.59 to 2.73", "Ru88": "O181 2.03, 9 Ru at 2.59 to 2.75", "S135": "H182 1.35, C134 1.82, Ru84 2.38", "O181": "H183 0.97, Ru88 2.03", "H182": "S135 1.35"}, "bader_charges_e": {"Ru84": 0.08, "Ru88": 0.3, "S135": -0.02, "O181": -1.14, "H182": 0.08}, "work_function_eV": 2.92, "dipole_e_Å": 1.93}, {"state": "the surface after the step", "is": "a minimum", "lengths_Å": {"O181–Ru88": 2.18}, "bonded_neighbours_Å": {"Ru84": "O181 2.15, 9 Ru at 2.56 to 2.77", "Ru88": "O181 2.18, 9 Ru at 2.57 to 2.74", "O181": "H183 0.97, Ru84 2.15, Ru88 2.18"}, "bader_charges_e": {"Ru84": 0.2, "Ru88": 0.2, "O181": -1.1}, "work_function_eV": 2.96, "dipole_e_Å": 1.89, "other_bonds_since_the_reactants": "Ru84–O181 formed"}, {"state": "the leaving gas", "is": "a molecule of C₂H₆S", "lengths_Å": {"H182–S135": 1.34}, "bonded_neighbours_Å": {"S135": "H182 1.34, C134 1.82", "H182": "S135 1.34"}, "bader_charges_e": {"S135": 0.0, "H182": -0.06}, "homo_lumo_gap_eV": {"r²SCAN+rVV10": 5.41}}], "positions_Å": {"the surface after the step": "Ru84 2.75 3.18 12.32; Ru88 4.01 5.41 12.32; O181 3.31 4.32 14.06; H183 2.51 4.77 14.38"}}], "rates": {"about": "Rates are by transition-state theory, from each named method's energies on r²SCAN+rVV10's structures, with a value for each temperature. The spread is the range of the methods' logarithms. rev-vdW-DF2 and optB88-vdW are close kin, so their agreement shows little. Gases are ideal, with their translation, rigid rotation, symmetry number and spin. Calculated vibrations are r²SCAN+rVV10's harmonic ones, of the whole molecule and of the surface's light atoms that it engages. A small imaginary one counts as real, and any under 50 cm⁻¹ is raised to that. Every site is taken to cover 0.2 nm², to match the calculated one, to ignore its neighbours and to trap each molecule that strikes it while it's empty. Desorption follows from that by detailed balance. “At once” marks a constant over kT/h, about 10¹³ s⁻¹, where this theory fails and no spread is given. A reaction's rate is how fast an unreacted site is converted for good, if that were its only reaction. A layer's group that leaves as a molecule counts as lost only once it's in the gas. The rate includes the wait for a molecule, so it can't exceed the collisions, and methods that all reach that limit may still differ on the barrier. Tunnelling, other conformers and a weakly bound molecule's free gliding are left out, so the spread isn't the whole error. These are single steps on an ideal face, and not rates of growth.", "celsius": [150, 250, 350, 450], "gas_pressure_Pa": 10, "log10_collisions_with_a_site_per_second": [4.8, 4.7, 4.7, 4.7], "the_whole_molecule": {"vibrations": "calculated", "entropy_of_adsorption_J_per_mol_K_at_250_C_and_1_bar": -139, "desorption": {"log10_rate_constant_per_second": {"r²SCAN+rVV10": ["at once", "at once", "at once", "at once"], "rev-vdW-DF2": ["at once", "at once", "at once", "at once"], "optB88-vdW": ["at once", "at once", "at once", "at once"]}}, "log10_share_of_sites_taken_if_it_did_not_react": {"r²SCAN+rVV10": [-9.5, -9.9, -10.1, -10.2], "rev-vdW-DF2": [-11.6, -11.6, -11.5, -11.5], "optB88-vdW": [-11.5, -11.4, -11.4, -11.4], "spread": [2.1, 1.7, 1.4, 1.3]}}, "reactions": [{"equation": "C₂H₅S* + H₂O → EtSH + OH*", "note": "Its energy rises all the way to its products, with no transition state.", "vibrations": "calculated", "desorption_of_its_by_product": "at once", "log10_chance_that_a_colliding_molecule_reacts_before_it_leaves": {"r²SCAN+rVV10": [-12.5, -10.7, -9.5, -8.5], "rev-vdW-DF2": [-13.7, -11.7, -10.3, -9.3], "optB88-vdW": [-12.7, -10.9, -9.6, -8.7], "spread": [1.2, 1.0, 0.8, 0.8]}, "log10_rate_per_site_per_second": {"r²SCAN+rVV10": [-7.7, -6.0, -4.8, -3.9], "rev-vdW-DF2": [-8.9, -7.0, -5.6, -4.6], "optB88-vdW": [-7.9, -6.2, -4.9, -4.0], "spread": [1.2, 1.0, 0.8, 0.7]}}]}, "notes_on_the_results": {"doubts": ["The layer is crowded, in that its weakest molecule gains 1.5 eV less than a lone one in r²SCAN+rVV10. Any one molecule's loss can relieve that, so a fast loss may only thin the layer."]}, "run_times": ["r²SCAN+rVV10 relaxation, with the learned potential PET-MAD choosing the steps, 6 runs (174 to 183 atoms): 213 to 735 s each on 16 vCPUs (AMD EPYC).", "r²SCAN+rVV10 single point, with a search for lower electronic states, 8 runs (174 to 183 atoms): 1,541 to 3,340 s each on 16 vCPUs (AMD EPYC, Intel Xeon).", "r²SCAN+rVV10 relaxation of a molecule in the DFT code, with the learned potential PET-MAD choosing the steps, 2 runs (3 to 9 atoms): 14 to 21 s each on 8 vCPUs (AMD EPYC).", "r²SCAN+rVV10 single point of a molecule in the DFT code, with a search for lower electronic states, 2 runs (3 to 9 atoms): 15 to 24 s each on 8 vCPUs (AMD EPYC).", "search for the step's paths with the learned potential PET-MAD and D3(BJ) (183 atoms): 6,886 s on 32 vCPUs (AMD EPYC).", "r²SCAN+rVV10 search for saddles and their ends in the DFT code, with the learned potential PET-MAD choosing the steps (183 atoms): 6,175 s on 16 vCPUs (Intel Xeon).", "anneals by molecular dynamics, and relaxations with a learned potential, and not DFT (174 atoms): 25 s on one shared H100.", "rev-vdW-DF2 single point of a molecule in the DFT code, with a search for lower electronic states, 2 runs (3 to 9 atoms): 9 to 46 s each on 8 vCPUs (AMD EPYC, Intel Xeon).", "optB88-vdW single point of a molecule in the DFT code, with a search for lower electronic states, 2 runs (3 to 9 atoms): 16 to 45 s each on 8 vCPUs (AMD EPYC, Intel Xeon).", "RPBE single point of a molecule in the DFT code, with a search for lower electronic states, 2 runs (3 to 9 atoms): 6 to 24 s each on 8 vCPUs (AMD EPYC, Intel Xeon).", "rev-vdW-DF2 single point, with a search for lower electronic states (180 atoms): 1,538 s on 16 vCPUs (Intel Xeon).", "optB88-vdW single point, with a search for lower electronic states (180 atoms): 786 s on 16 vCPUs (AMD EPYC).", "RPBE single point, with a search for lower electronic states (180 atoms): 690 s on 16 vCPUs (AMD EPYC).", "rev-vdW-DF2 single points on 3 structures in the DFT code, with a search for lower electronic states (183 atoms): 2,297 s on 16 vCPUs (AMD EPYC).", "optB88-vdW single points on 3 structures in the DFT code, with a search for lower electronic states (183 atoms): 7,744 s on 16 vCPUs (Intel Xeon).", "RPBE single points on 3 structures in the DFT code, with a search for lower electronic states (183 atoms): 3,128 s on 16 vCPUs (AMD EPYC).", "r²SCAN+rVV10 force constants by finite differences in the DFT code, 6 runs (174 to 183 atoms): 1,010 to 9,210 s each on 16 vCPUs (AMD EPYC, Intel Xeon).", "r²SCAN+rVV10 force constants by finite differences in the DFT code, 2 runs (3 to 9 atoms): 57 to 549 s each on 8 vCPUs (AMD EPYC, Intel Xeon)."]}